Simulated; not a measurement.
{"formula": "PbAl2O4", "space_group": "Ama2", "property": "lattice thermal conductivity", "of": {"temperature_K": 600}, "method": {"name": "the phonons' Boltzmann equation with three-phonon, four-phonon and isotope scattering, and wave-like tunnelling between branches, on forces from r²SCAN", "program": "The DFT code, phono3py 4.13 and FourPhonon 1.3, with our own scripts for the force constants", "known_error": "In our test of r²SCAN near 300 K on 7 crystals with such strongly damped phonons, it was typically a factor of 1.4 from the measured value, and mostly too low."}, "notes": ["The conductivity is a mean over directions, for the perfect lattice as it is at 0 K, whether or not that survives to this temperature.", "The force constants were fitted to the forces in 100 randomly displaced supercells, with Born charges found by perturbation theory with r²SCAN.", "The strongest bonds set the cubic forces' share, which says little of a loosely held atom.", "The carriers' medians are weighted by the heat that each mode carries, and that of the free path needn't be the product of the other two. These medians follow whichever modes still carry the heat, so more scattering can raise them.", "Branches are counted from the lowest at each wavevector.", "The phonons' mesh has 450 wavevectors, and a listed mode's share of the heat is that of all its equivalent wavevectors together. The modes nearest Γ also stand for the longer waves that the mesh misses, so their shares, and those of the lowest frequencies, depend on the mesh. The four-phonon rates are sampled at random, so the lifetime and share of a mode that is scattered mostly that way can be far off.", "Tunnelling between branches is in the conductivity, and is left out of the shares of the heat and of the medians.", "An element's sites are numbered in the order in which the structure lists them.", "Wavevectors q are in the reciprocal axes of the conventional cell.", "The vibrations are calculated without spin–orbit coupling, which can shift them with such heavy atoms.", "The remaining notes are on the crystal's structure and ground state.", "The gap in r²SCAN is typically 20 to 30% too narrow, by our tests.", "With spin–orbit coupling a gap in r²SCAN is usually too narrow, so it needn't be nearer the real one than the gap without."], "caution": "Some of these results are doubtful; see the notes after them.", "structure": {"cell": {"a": 8.467, "b": 9.252, "c": 5.084}, "sites": [["Pb", "4b", 0.25, 0.0299, 0], ["Al", "8c", 0.0542, 0.1718, 0.4687], ["O", "4a", 0, 0, 0.3588], ["O", "4b", 0.25, 0.1856, 0.3501], ["O", "8c", 0.0555, 0.1911, 0.8126]], "relaxed_in": "r²SCAN", "starting_structure": "a measured one from the Crystallography Open Database"}, "values": {"conductivity_W_per_m_K": 1.5, "conductivity_by_axis_W_per_m_K": {"a": 1.4, "b": 1.8, "c": 1.2}, "isotopically_pure_conductivity_W_per_m_K": 1.5, "conductivity_in_100_nm_grains_W_per_m_K": 1.4, "conductivity_by_axis_within_one_100_nm_grain_W_per_m_K": {"a": 1.4, "b": 1.8, "c": 1.2}, "frequency_below_which_heat_is_carried_in_100_nm_grains_cm-1": {"50%": 201, "90%": 604}, "percent_of_heat_by_the_lowest_three_branches_in_100_nm_grains": 28, "lattice_thermal_diffusivity_mm2_per_s": 0.56, "isochoric_heat_capacity_MJ_per_m3_K": 2.62, "heat_carriers": {"median_free_path_nm": 0.89, "median_speed_km_per_s": 2.1, "median_lifetime_ps": 0.4, "percent_of_heat_capacity_that_carries_half_the_heat": 10}, "frequency_below_which_heat_is_carried_cm-1": {"50%": 187, "90%": 592}, "percent_of_heat_by_frequency_cm-1": {"0 to 100": 37, "100 to 200": 15, "200 to 300": 15, "300 to 400": 11, "400 to 500": 6, "500 to 600": 6, "600 to 700": 6, "over 700": 4}, "percent_of_heat_by_branch": {"1": 8, "2": 12, "3": 11, "4": 2, "5": 2, "6": 1, "7 to 42": 64}, "modes_that_carry_the_most_heat": [{"branch": 2, "at": "q = (1/5, 1/5, 0)", "equivalent_wavevectors": 4, "frequency_cm-1": 29, "speed_km_per_s": 2.5, "lifetime_ps": 12, "percent_of_heat": 2.5}, {"branch": 3, "at": "q = (1/5, 0, 0)", "equivalent_wavevectors": 2, "frequency_cm-1": 36, "speed_km_per_s": 3.4, "lifetime_ps": 9.3, "percent_of_heat": 2.3}, {"branch": 3, "at": "q = (0, 1/5, 0)", "equivalent_wavevectors": 2, "frequency_cm-1": 34, "speed_km_per_s": 4.2, "lifetime_ps": 6.8, "percent_of_heat": 2.3}, {"branch": 2, "at": "q = (1/5, 0, 0)", "equivalent_wavevectors": 2, "frequency_cm-1": 23, "speed_km_per_s": 2.7, "lifetime_ps": 12, "percent_of_heat": 1.9}, {"branch": 3, "at": "q = (1/5, 0, 1/9)", "equivalent_wavevectors": 4, "frequency_cm-1": 47, "speed_km_per_s": 2.8, "lifetime_ps": 5.0, "percent_of_heat": 1.3}, {"branch": 3, "at": "q = (0, 0, 1/9)", "equivalent_wavevectors": 2, "frequency_cm-1": 36, "speed_km_per_s": 4.5, "lifetime_ps": 3.4, "percent_of_heat": 1.3}, {"branch": 2, "at": "q = (1/5, 0, 1/9)", "equivalent_wavevectors": 4, "frequency_cm-1": 30, "speed_km_per_s": 2.5, "lifetime_ps": 6.0, "percent_of_heat": 1.2}, {"branch": 2, "at": "q = (0, 1/5, 1/9)", "equivalent_wavevectors": 4, "frequency_cm-1": 31, "speed_km_per_s": 3.1, "lifetime_ps": 3.5, "percent_of_heat": 1.1}], "heat_capacity_weighted_anharmonic_linewidth_percent_of_frequency": 6.1, "cubic_forces_at_classical_thermal_displacements_percent_of_harmonic": 21, "four_phonon_percent_of_heat_carrying_phonons_scattering": 29, "tunnelling_percent_of_conductivity": 40}, "ground_state": {"method": "r²SCAN", "program": "dft", "energy_above_hull_meV_per_atom": 6, "magnetic_order": "none"}, "notes_on_the_results": {"notes": ["The conductivity would be 36% higher without four-phonon scattering, and unchanged in the relaxation-time approximation.", "Our own correction for the longest sound waves, which phono3py's mesh samples poorly, gives 5% of the conductivity.", "The grains' walls are taken to scatter every phonon. The conductivity in grains includes 0.59 W/(m K) of tunnelling, which was calculated again with the walls' scattering added to the modes' widths. The values by axis within one grain include tunnelling.", "Tunnelling isn't calculated again for the mean values without four-phonon scattering and with one isotope of each element, but is held at 0.59 W/(m K).", "By the fitted force constants, the lowest optical mode at Γ is 52 cm⁻¹, with 78% of its kinetic energy on Pb and 20% on O; and the lowest mode of the waves that double the cell, at q = (1/2, 0, 0), is 36 cm⁻¹, with 72% of its kinetic energy on Pb, 18% on O (10% on O3) and 11% on Al. Under 40 cm⁻¹ the fit can be off by tens of cm⁻¹, and can hide a weak instability. A mode can be low because its atoms are heavy, so these shares needn't show which atom is held most loosely.", "At 600 K its phonons are strongly damped. Heat then also shifts their frequencies, which is left out, and can change the value by a third or more.", "A separate calculation of its harmonic spectrum, by frozen waves, found no imaginary mode at its own wavevectors."]}, "run_times": {"this_property": ["Drawing of randomly displaced supercells: 3 s on 4 vCPUs (AMD EPYC).", "r²SCAN single point, 96 runs: from 8 s (56 atoms, 6 k-points) to 56 s (42 atoms, 2×2×2 k-mesh) on 4 vCPUs, summing to 36 min.", "r²SCAN single point, 8 runs: from 5 s to 10 s (both of those: 70 atoms, 4 k-points) on 16 vCPUs (AMD EPYC), summing to 62 s.", "r²SCAN DFPT permittivity and Born charges with their ground state (14 atoms, 48 k-points, further k-points of its own for the field's response): 10 s on 16 vCPUs (AMD EPYC).", "phono3py and FourPhonon, phonon Boltzmann transport with three-phonon scattering and randomly sampled four-phonon processes, after a fit of force constants to given forces (14 atoms, 450 three-phonon q-points): 6.4 min on 16 vCPUs (Intel Xeon).", "Together these used 4.5 vCPU-hours."]}}